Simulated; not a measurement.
{"formula": "FeCoAl2", "space_group": "I4/mmm", "property": "optical response and colour of a metal", "method": {"name": "r²SCAN", "program": "dft", "known_error": "In our tests on 21 metals, its reflectance near 633 nm missed the measured one by 4 percentage points in the median, but by 19 to 28 in copper, TiN and AuAl₂, and in an earlier test by 38 in VN."}, "notes": ["The spectrum is that of independent particles, without local fields or spin–orbit coupling. The free electrons' damping isn't calculated, but taken as 0.1 eV. The transitions between bands are smeared by 0.1 eV, and their lifetimes, which would smooth peaks and dips, are left out.", "A reflectance is a flat surface's at normal incidence, and the colour is that of its mirror reflection in daylight. They and ε are means over polarisations. The film is free-standing and has that mean ε, and the sunlight is AM1.5G. The sphere is far smaller than the wavelength, and a value for a range is a mean over photon energy.", "These are the figures of the magnetic order that is given, and can change much with that order. The plasma energy and colour can be far off if the moments are false.", "The lowest plasmon is taken as the first energy at which ε₁ rises through zero with an ε₂ under 2, or under 5 if that zero is sharp. The strongest peak of energy loss can lie far higher. Over 8 eV ε₁ often grazes zero, so the plasmon can be many eV wide, and another zero could have counted. Its energy hasn't been tested against measurement.", "The remaining notes are on the crystal's structure and ground state.", "r²SCAN puts the magnetic metals Cr, Fe and Co too low in energy beside many of their compounds, so one that has been made can seem unstable, most of all where that element is among its competing phases.", "r²SCAN can give a metal moments that are too large, or that the real one lacks, and can choose the wrong order."], "caution": "The crystal's structure or ground state is in some doubt; see the notes after the results.", "values": {"unscreened_plasma_energy_of_free_electrons_eV": 3.51, "least_unscreened_plasma_energy_over_polarisations_eV": 3.41, "polarisation_of_plasmon_and_onset": "none, as they are those of the mean ε", "lowest_plasmon_eV": 19.47, "interband_onset_eV": null, "reflectance_percent": {"450 nm": 43, "550 nm": 50, "633 nm": 54, "650 nm": 54}, "permittivity_at_633_nm": {"ε1": 0.94, "ε2": 21}, "interband_ε2": {"0.5 eV": 14, "0.75 eV": 19, "1 eV": 23, "1.25 eV": 32, "1.5 eV": 26, "2 eV": 20, "3 eV": 11, "5 eV": 9.9}, "colour_CIELAB": {"L*": 76, "a*": 2, "b*": 8, "C*": 8}, "sunlight_absorbed_by_an_opaque_piece_percent": 49, "daylight_through_a_10_nm_film_percent": 28, "width_of_hyperbolic_range_eV": 0.0, "absorption_of_a_small_sphere_in_water_um2_per_um3": {"400 to 700 nm": 17, "700 to 1350 nm": 4.5}, "mean_interband_ε2_from_800_to_2500_nm": 24}, "structure": {"cell": {"a": 3.921, "c": 6.2}, "sites": [["Fe", "2a", 0, 0, 0], ["Co", "2b", 0, 0, 0.5], ["Al", "4d", 0, 0.5, 0.25]], "relaxed_in": "r²SCAN", "starting_structure": "a calculated one from the Open Quantum Materials Database"}, "ground_state": {"method": "r²SCAN", "program": "dft", "energy_above_hull_meV_per_atom": 25, "magnetic_order": "antiferromagnetic"}, "notes_on_the_results": {"notes": ["The free electrons' plasma energy is 3.51 eV (3.4 across c and 3.7 along c). The mean ε₁ first rises through zero at 0.59 eV, but with an ε₂ of 22 that is too damped to count as a plasmon. The lowest zero that is sharp, or has little loss, is the plasmon at 19.47 eV.", "Up to 8 eV, the mean ε₂ of the transitions between bands has local peaks of 32 at 1.3 eV and 11 at 5.5 eV. It is already over 1 at 0.3 eV, the lowest energy that is looked at, so no onset is given. A clear window, in which it stays under 1 just above the plasmon, is looked for only where the plasmon lies under 5 eV.", "At 633 nm, by axis, ε is 1.9 + 21i across c and −0.98 + 21i along c. Depending on the polarisation, it reflects 53% across c and 55% along c, a contrast of 2 points.", "The absorption of a small sphere of it in water has no strong, clear peak between 0.5 and 5 eV, but rises to 37 μm² per μm³ by 5 eV. The sphere's plasmon needs ε₁ near −3.5 and a small ε₂.", "From 3.01 eV to 3.60 eV, ε₁ is negative for one polarisation and positive for another, and that is the widest of several such stretches. But to count as hyperbolic it has to be larger in size than ε₂ in both, and no such range is 0.05 eV wide. Within that stretch it comes nearest at 3.28 eV, where ε is 3.1 + 9.2i across c and −2.2 + 11i along c.", "The remaining notes are on the crystal's structure and ground state.", "The crystal's relaxation began in space group Fm-3m with 4 atoms in the primitive cell, and didn't keep that symmetry.", "Another structure of this formula, one built by analogy with a form of CoNiAl₂, in space group P4/mmm, lies 10 meV per atom below the crystal.", "Against the structure on which the magnetic orders were first compared, the lowest one's relaxation strains the crystal by up to 8.7%."]}, "run_times": {"this_property": ["r²SCAN single point with independent-particle optics (8 atoms, 968 k-points, 52 empty bands, spin-polarised): 15 min on 4 vCPUs (AMD EPYC)."]}}